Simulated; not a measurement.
{"formula": "WS2", "space_group": "P6_3/mmc", "property": "point defect", "of": {"defect": "W vacancy"}, "method": {"name": "HSE06 supercell at one k-point, with the atoms held where r²SCAN+rVV10 left them after a search in PBEsol, and corrected for its size", "program": "VASP 6.6.1, with our DFT code for the band gap and the permittivities, and pydefect 0.10.1 for the correction", "known_error": "This sort of defect wasn't checked systematically, but donors' levels deeper than 0.1 eV were 0.3 eV from measured ones on average, and anion vacancies' 0.5 eV."}, "notes": ["Charges from +2 to −4 were calculated, in a supercell of 54 atoms whose images lie 9.5 Å apart. There, at one mean-value k-point, away from Γ, VASP relaxed 43 defect structures with PBEsol, and then, with r²SCAN+rVV10, the best at each charge that the defect held. A relaxation stops, often at its first step in the second functional, once it is predicted to gain under 4 meV more in the first or 8 meV in the second, and that gain is counted. One that runs out of steps may have up to 50 meV left. The size correction (after Kumagai and Oba) uses a static permittivity of 5.2 to 13.2 by axis.", "Each charge's spin was chosen at a k-point that splits degenerate levels, and in PBEsol unless another came close there, so a higher one may be the true one.", "The remaining notes are on the crystal's structure and ground state.", "A crystal with this formula and space group has been made, but this one began from another, predicted structure, and needn't have the same arrangement of atoms.", "The gap in r²SCAN+rVV10 is typically 20 to 30% too narrow, by our tests."], "caution": "Some of these results are doubtful; see the notes after them.", "values": {"host_band_gap_eV": 1.66, "stable_charges": [0, -1, -2], "transition_levels": [{"charges": "0/-1", "above_valence_band_eV": 0.41, "below_conduction_band_eV": 1.25}, {"charges": "-1/-2", "above_valence_band_eV": 1.14, "below_conduction_band_eV": 0.51}]}, "structure": {"cell": {"a": 3.173, "c": 12.623}, "sites": [["W", "2b", 0, 0, 0.25], ["S", "4f", "1/3", "2/3", 0.1263]], "relaxed_in": "r²SCAN+rVV10", "starting_structure": "a calculated one from the Open Quantum Materials Database"}, "ground_state": {"method": "r²SCAN+rVV10", "program": "our DFT code", "energy_above_hull_meV_per_atom": 6, "magnetic_order": "none"}, "notes_on_the_results": {"notes": ["VASP then ran HSE06 on six of the defect's structures and on the perfect cell, with the atoms held. Those are the states that were stable in r²SCAN or might become so, and the hybrid hasn't tested any other charge. The valence-band top is the perfect cell's highest level, moved by r²SCAN's step from its k-point to the true top, and the gap of 1.7 eV is HSE06's by our DFT code. These values leave out spin–orbit coupling, which narrows the ground state's gap by 0.06 eV.", "As the Fermi level rises through the gap, the defect's charge goes from 0 to −1, then −2. (0/−1) lies 0.41 eV above the valence-band top and 1.25 eV below the conduction-band bottom. (−1/−2) lies 1.14 eV above the valence-band top and 0.51 eV below the conduction-band bottom. No positive state was found to be stable in the gap (though the crossing (+1/0) lies only 0.21 eV inside the valence band).", "Counting from the valence-band top, the study from r²SCAN+rVV10's energies, in the same gap, has (0/−1) at 0.41 eV; (−1/−2) at 1.07 eV; (−2/−3) at 1.58 eV.", "At a charge of −2, with two unpaired electrons and 83% of the atoms' spin on six W, its 6 nearest S (at first 2.41 Å away) move by under 0.05 Å on average. At a charge of −1, with one unpaired electron and 75% of the atoms' spin on four W, its 6 nearest S (at first 2.41 Å away) move by up to 0.1 Å outwards and 0.1 Å inwards. At a charge of 0, its 6 nearest S (at first 2.41 Å away) move by under 0.05 Å on average.", "At a charge of −2 or above, the vacancy's holes can bond the anions around it in many ways. So further starting structures brought those anions together, or moved one towards the empty site. The most promising new structures, if any, were also relaxed in r²SCAN+rVV10, and count where it finds them clearly lower. A still lower one isn't ruled out. Not every starting structure settled in the search for a distortion that traps a hole at a charge of −4, so a lower state at a charge of −3 may have been missed.", "In r²SCAN another spin lay about as low at a charge of 0, −1, −2 and −3. The hybrid wasn't run with that spin, so such a charge may be more stable than it seems here.", "The remaining notes are on the crystal's structure and ground state.", "The crystal lies 6 meV per atom above another structure of this formula, a measured one (COD 9012191) in space group P6_3/mmc too but with its atoms arranged differently."]}, "run_times": {"this_property": ["Our DFT code, r²SCAN single point, 2 runs (6 atoms): 3 s (98 k-points) and 4 s (432 k-points) on 4 vCPUs (AMD EPYC).", "Our DFT code, r²SCAN single point with band energies, 4 runs (6 atoms): from 3 s (98 k-points, bands at 14 k-points) to 6 s (243 k-points, bands at 4 k-points) on 4 vCPUs (AMD EPYC), summing to 19 s.", "Our DFT code, HSE06 single point with band energies (6 atoms, 243 k-points, bands at 4 k-points): 52 s on 16 vCPUs (AMD EPYC).", "Our DFT code, r²SCAN DFPT Γ-point phonons, permittivity and Born charges with their ground state (6 atoms, 243 k-points, further k-points of its own for the field's response): 17 s on 16 vCPUs (AMD EPYC).", "pydefect, finite-size charge corrections, 48 runs: 2 to 4 s each on 4 vCPUs, summing to 2.0 min.", "Its runs, timed or not, include those on the perfect crystal, and the semilocal search for the defect's structures."]}}